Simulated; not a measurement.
{"series": "Guests put into the same voids of amorphous Ta₂N, in which only the guest changes", "guest": "Al", "host": "amorphous Ta₂N", "what": "One extra Al atom, put in turn into each cell's roomiest void and the roomiest that lies 4.5 Å or more from that, and the lowest way that was found out of the place in which it comes to rest. That can be the site of a host atom, which it has pushed away. These are single hops, often uphill or with neighbours moving too, and not a path across the film.", "method": "Plane-wave PAW DFT in our DFT code, in neutral cells at the host's own lattice, with a Gaussian smearing of 0.1 eV and no vibrational terms. r²SCAN relaxed the atoms to about 0.025 eV/Å, and ran climbing-image elastic bands to 0.06, at the one k-point (¼, ¼, ¼) and without the program's default test that a top has only one unstable direction. Its energies are single points with a search for lower electronic states, on a shifted 2×2×2 mesh, with a smooth cutoff centred on 510 eV, and are extrapolated to no smearing. PBEsol and RPBE have the same structures, scaled to the host's volume in that functional, with no relaxation or search of their own, so a very low barrier can come out negative. They start from r²SCAN's state, or for a foreign guest from V to Ni afresh, with a moment on it.", "search": "The learned potential PET-MAD-S 1.6 let the guest fall, up to six times, to any lower state that it found within 2 Å or behind a barrier under 0.3 eV. It then pulled it in up to 16 directions until it rested in a well 2 Å or more away, and relaxed up to six of those paths. r²SCAN ran up to four of the lowest. From r²SCAN's start, another learned potential then made bands to up to 32 points around the guest, and r²SCAN ran up to three of the lowest. Where r²SCAN met a lower start, both searches proposed again from there, for up to six rounds in all. r²SCAN's lowest band from the last start that moves the guest 1.8 Å or more is given, with any that ends in a well preferred. In 1 of the voids a like guest's result pointed to a much lower path or site, so its path, or its whole structure with this guest in its place, was tried too, with more rounds from any lower start. ", "definitions": "The solution energy is the cell's with the guest, less the host's and that of an atom of the guest's element. Where the host relaxed to a lower state once the guest was taken out, that state is the reference (host_settled_by_eV). The barrier is the path's top over its start, and the top over the element is the sum of those two. Any settling of the glass along the path counts in its top and end. Where the guest's resting place includes the chief moves of a still lower state, which the same cell reached once a guest was taken out in another run, that one is the reference (host_settled_in_another_run_by_eV). An element's reference is its crystal, relaxed in each functional: face-centred cubic Al. A rate is (kT/h) exp(−barrier/kT), with that prefactor assumed, for a guest that is already at the start. It ignores the hop back, and so is no rate of diffusion. Neighbours lie within 0.45 Å of the sum of the two covalent radii. Charges and volumes are Bader's, and are null where the program warned of unstable basins at or beside the guest, and for Be, whose charges proved erratic. Moments are Hirshfeld's, and in a host that is otherwise no magnet a small one on the cell alone may be an artefact. atoms_near lists those within 3.6 Å of the guest, by their x, y and z from it in Å. band is at the one k-point, and gives each image's distance of the guest from its start in Å, and its energy in eV. Of the other bands, an unfinished one was usually stopped as too high, so its top is no saddle, and one to no well ends under 0.05 eV below its top. band's_warnings are the program's own codes. estimated_change_at_a_relaxed_volume_eV comes from the pressures and the bulk modulus, and isn't included in any value.", "lab_check": "This missed its check. It rests on three loose measurements of Cu's activation energy, with a mark of 25% on average. The last probably includes the energy of solution, and our mean top over the element is 58% under it. We found no value that we could use for amorphous Ta–N, Ta–Si–N, Ti–Si–N, W–N or a carbide. In 32 scored cases in metallic glasses the same barrier was on average 53% off, and too low in all. So these single hops' barriers and rates shouldn't be taken for those of long-range diffusion. No solution energy was checked.", "known_errors": "Sites differ, so in nitrides and carbides a case's mean solution energy has a standard error of about 0.24 eV (34% of its typical size), and its mean barrier one of 0.23 eV (18%). In other hosts those are 0.16 eV (26%) and 0.18 eV (16%). A missed path leaves a barrier too high, and a missed site leaves a solution energy too high and usually its barrier too low. A settling of the glass that no run exposed counts as binding, and leaves a solution energy too low. The later rounds of the search lowered the first round's top by over 0.1 eV in 161 of 791 voids. In 5% of hops the motion across the top is chiefly the host's, so the barrier of the guest's own step may differ. In 15 cases, a search twice as hard from another seed moved 90 solution energies by a mean of 0.24 eV (31% of their mean size): 22 down and 14 up by over 0.1 eV, and at worst by 2.0. It moved 88 barriers by a mean of 0.29 eV (22% of their mean size): 22 down and 24 up by over 0.1 eV, and at worst by 2.5. It moved those 15 cases' mean barriers by a mean of 0.16 eV (12% of their mean size). Going from the one k-point to the mesh moved 1309 barriers of voids and vacancies by a mean of 0.05 eV (5% of their mean size), and a 3×3×3 mesh then moved 16 voids' barriers by a mean of 0.02 eV (1% of their mean size). VASP's r²SCAN, on the same structures, differed from 23 barriers by a mean of 0.005 eV (0.5% of their mean size). The test of a top's order left 13 voids' barriers unchanged, 12 of them in metallic glasses. Three more, in trial cells of nitrides, gave no comparison, as the repeat found a lower start. No larger cell was tried.", "the_host": {"cells": "3 periodic cells with no surface, chosen from four or five for a low energy and no strong Bragg peak, though so small a cell can be partly ordered or demixed. Learned potentials quenched them from the melt (NEP89, under 1 GPa, at about 600 K/ps; PET-MAD-S 1.6 at about 3000 K/ps), with springs to keep hot anions from pairing. The learned PET-MAD-S 1.6 annealed each briefly and kept whichever of 460 or more local disturbances, swaps of unlike atoms among them, lowered it, and r²SCAN relaxed it to about zero stress. Such a glass can still settle further, and a deposited film can be more porous, less pure or crystalline.", "atoms_in_a_cell": {"N": 36, "Ta": 72}, "in_r²SCAN_without_spin": {"density_g_cm3": 14.87, "one_cell's_rough_bulk_modulus_GPa": 240, "states_at_the_Fermi_level_per_eV_and_atom": 0.42, "mean_Bader_charges_e": {"N": -1.76, "Ta": 0.88}}}, "over_the_voids": {"solution_energy_eV": {"count": 6, "mean": {"PBEsol": 0.08, "RPBE": 0.28}, "r²SCAN's_range": [-1.75], "r²SCAN's_standard_error": 0.44, "methods'_agreement_beyond_0.05_eV": {"on_each_member's_sign": {"agree": 5, "disagree": 1}, "on_each_pair's_order": {"agree": 13, "disagree": 0, "too_close_to_tell": 2}}}, "barrier_eV": {"count": 6, "mean": {"RPBE": 1.63}, "r²SCAN's_standard_error": 0.47, "methods'_agreement_beyond_0.05_eV": {"on_each_member's_sign": {"agree": 6, "disagree": 0}, "on_each_pair's_order": {"agree": 15, "disagree": 0}}}, "top_over_the_element_eV": {"count": 6, "mean": {"RPBE": 1.91}, "r²SCAN's_range": [3.08], "r²SCAN's_standard_error": 0.36, "methods'_agreement_beyond_0.05_eV": {"on_each_member's_sign": {"agree": 6, "disagree": 0}, "on_each_pair's_order": {"agree": 13, "disagree": 0, "too_close_to_tell": 2}}}}, "voids": [{"cell": 1, "barrier_eV": {"RPBE": 1.0}, "end_over_start_eV": {"PBEsol": 0.83, "RPBE": 0.66}, "log10_of_the_hop's_rate_per_s": {"100 °C": {"r²SCAN": 0.8, "PBEsol": -1.9, "RPBE": -0.7, "spread": 2.7}, "400 °C": {"r²SCAN": 6.4, "PBEsol": 4.9, "RPBE": 5.6, "spread": 1.5}}, "host_settled_by_eV": {"r²SCAN": 0.3}, "in_r²SCAN": {"start's_distance_from_the_void_Å": 0.7, "at_the_start": {"neighbours": {"N": {"count": 1, "shortest_Å": 1.95, "mean_Å": 1.95}, "Ta": {"count": 8, "shortest_Å": 2.58, "mean_Å": 2.89}}, "charge_e": 0.81, "volume_Å³": 11.4, "moment_μB": 0.0}, "host_atoms_displaced_over_1_Å_at_the_start": {"N": 2}, "rise_in_the_cell's_pressure_on_insertion_GPa": 1.01, "estimated_change_at_a_relaxed_volume_eV": {"solution_energy": -0.04, "barrier": -0.04}, "at_the_top": {"neighbours": {"N": {"count": 3, "shortest_Å": 1.82, "mean_Å": 1.89}, "Ta": {"count": 6, "shortest_Å": 2.51, "mean_Å": 2.85}}, "charge_e": 2.19, "volume_Å³": 5.3, "moment_μB": 0.0}, "moving_most_across_the_top": "the guest", "at_the_end": {"neighbours": {"N": {"count": 3, "shortest_Å": 1.89, "mean_Å": 1.99}, "Ta": {"count": 7, "shortest_Å": 2.53, "mean_Å": 2.81}}, "charge_e": 1.93, "volume_Å³": 5.6, "moment_μB": 0.0}, "jump_Å": 2.86, "neighbours_left_behind": 7, "other_atoms_that_moved_over_1_Å": [], "band": [[0.0, 0.0], [0.1, 0.11], [0.2, 0.24], [0.8, 0.67], [1.3, 0.45], [1.4, 0.48], [1.7, 0.7], [2.0, 0.91], [2.5, 0.81], [2.9, 0.56]], "other_bands'_tops_eV": ["0.91", "1.60", "2.41 (unfinished)", "3.50 (unfinished)"], "moved_with_spin": false, "rise_in_the_cell's_pressure_from_start_to_top_GPa": 0.58}}, {"cell": 1, "solution_energy_eV": {"PBEsol": 0.27, "RPBE": 0.5}, "barrier_eV": {"PBEsol": 0.69, "RPBE": 0.61}, "top_over_the_element_eV": {"PBEsol": 0.97, "RPBE": 1.11}, "end_over_start_eV": {"PBEsol": 0.21, "RPBE": -0.12}, "log10_of_the_hop's_rate_per_s": {"100 °C": {"r²SCAN": 4.9, "PBEsol": 3.5, "RPBE": 4.7, "spread": 1.4}, "400 °C": {"r²SCAN": 8.7, "PBEsol": 7.9, "RPBE": 8.6, "spread": 0.8}}, "in_r²SCAN": {"start's_distance_from_the_void_Å": 0.5, "at_the_start": {"neighbours": {"N": {"count": 1, "shortest_Å": 1.95, "mean_Å": 1.95}, "Ta": {"count": 9, "shortest_Å": 2.53, "mean_Å": 2.86}}, "charge_e": 0.97, "volume_Å³": 10.3, "moment_μB": 0.0}, "host_atoms_displaced_over_1_Å_at_the_start": {}, "rise_in_the_cell's_pressure_on_insertion_GPa": 1.27, "estimated_change_at_a_relaxed_volume_eV": {"solution_energy": -0.03, "barrier": -0.03}, "at_the_top": {"neighbours": {"N": {"count": 2, "shortest_Å": 1.85, "mean_Å": 2.0}, "Ta": {"count": 8, "shortest_Å": 2.46, "mean_Å": 2.84}}, "charge_e": 1.45, "volume_Å³": 8.4, "moment_μB": 0.0}, "moving_most_across_the_top": "the guest", "at_the_end": {"neighbours": {"N": {"count": 2, "shortest_Å": 1.86, "mean_Å": 1.87}, "Ta": {"count": 8, "shortest_Å": 2.58, "mean_Å": 2.79}}, "charge_e": 1.44, "volume_Å³": 7.9, "moment_μB": 0.0}, "jump_Å": 2.53, "neighbours_left_behind": 6, "other_atoms_that_moved_over_1_Å": [], "band": [[0.0, 0.0], [0.6, 0.22], [1.3, 0.58], [2.0, 0.32], [2.5, -0.05], [2.6, -0.04], [2.6, -0.02], [2.5, -0.11]], "other_bands'_tops_eV": ["0.58", "1.34 (unfinished)"], "proposed_paths_that_gave_no_band": 1, "moved_with_spin": false, "rise_in_the_cell's_pressure_from_start_to_top_GPa": 0.49}}, {"cell": 2, "solution_energy_eV": {"r²SCAN": 0.55, "RPBE": 0.52}, "barrier_eV": {"r²SCAN": 1.61, "PBEsol": 1.58, "RPBE": 1.51}, "top_over_the_element_eV": {"r²SCAN": 2.17, "PBEsol": 2.14}, "end_over_start_eV": {"r²SCAN": 0.35, "PBEsol": 0.28, "RPBE": 0.46}, "log10_of_the_hop's_rate_per_s": {"100 °C": {"r²SCAN": -8.9, "PBEsol": -8.5, "RPBE": -7.5, "spread": 1.4}, "400 °C": {"r²SCAN": 1.1, "PBEsol": 1.3, "RPBE": 1.8, "spread": 0.7}}, "in_r²SCAN": {"start's_distance_from_the_void_Å": 0.3, "at_the_start": {"neighbours": {"N": {"count": 1, "shortest_Å": 2.18, "mean_Å": 2.18}, "Ta": {"count": 8, "shortest_Å": 2.49, "mean_Å": 2.65}}, "charge_e": null, "moment_μB": 0.0}, "host_atoms_displaced_over_1_Å_at_the_start": {}, "rise_in_the_cell's_pressure_on_insertion_GPa": 2.2, "estimated_change_at_a_relaxed_volume_eV": {"solution_energy": -0.1, "barrier": -0.06}, "at_the_top": {"neighbours": {"N": {"count": 2, "shortest_Å": 1.9, "mean_Å": 1.91}, "Ta": {"count": 7, "shortest_Å": 2.42, "mean_Å": 2.8}}, "charge_e": 1.81, "volume_Å³": 6.4, "moment_μB": 0.0}, "moving_most_across_the_top": "the guest", "at_the_end": {"neighbours": {"N": {"count": 2, "shortest_Å": 1.87, "mean_Å": 1.89}, "Ta": {"count": 9, "shortest_Å": 2.52, "mean_Å": 2.9}}, "charge_e": 1.57, "volume_Å³": 7.3, "moment_μB": 0.0}, "jump_Å": 2.81, "neighbours_left_behind": 5, "other_atoms_that_moved_over_1_Å": [], "band": [[0.0, 0.0], [0.6, 0.68], [1.4, 1.54], [1.9, 1.2], [2.4, 0.59], [2.8, 0.43], [2.8, 0.42]], "other_bands'_tops_eV": ["1.54", "2.16 (unfinished)", "2.90 (unfinished)"], "proposed_paths_that_gave_no_band": 1, "moved_with_spin": false, "rise_in_the_cell's_pressure_from_start_to_top_GPa": 0.6}}, {"cell": 2, "doubts": ["Some of these results are doubtful; see the notes after them."], "solution_energy_eV": {"r²SCAN": 0.38, "PBEsol": 0.26, "RPBE": 0.42}, "barrier_eV": {"r²SCAN": 2.7, "PBEsol": 2.51, "RPBE": 2.36}, "top_over_the_element_eV": {"r²SCAN": 3.08, "PBEsol": 2.77, "RPBE": 2.78}, "end_over_start_eV": {"r²SCAN": 1.08, "PBEsol": 1.05, "RPBE": 1.12}, "log10_of_the_hop's_rate_per_s": {"100 °C": {"r²SCAN": -23.6, "PBEsol": -21.0, "RPBE": -18.9, "spread": 4.7}, "400 °C": {"r²SCAN": -7.1, "PBEsol": -5.6, "RPBE": -4.5, "spread": 2.6}}, "in_r²SCAN": {"start's_distance_from_the_void_Å": 0.6, "at_the_start": {"neighbours": {"N": {"count": 2, "shortest_Å": 1.88, "mean_Å": 2.13}, "Ta": {"count": 7, "shortest_Å": 2.61, "mean_Å": 2.75}}, "charge_e": 0.99, "volume_Å³": 10.4, "moment_μB": 0.0}, "host_atoms_displaced_over_1_Å_at_the_start": {"N": 4}, "rise_in_the_cell's_pressure_on_insertion_GPa": 2.16, "estimated_change_at_a_relaxed_volume_eV": {"solution_energy": -0.09, "barrier": -0.09}, "at_the_top": {"neighbours": {"N": {"count": 1, "shortest_Å": 2.06, "mean_Å": 2.06}, "Ta": {"count": 6, "shortest_Å": 2.43, "mean_Å": 2.75}}, "charge_e": 1.14, "volume_Å³": 10.7, "moment_μB": 0.0, "atoms_near": "N 1.20 -1.20 1.17; Ta 1.77 -1.40 -0.90; Ta -2.48 0.20 0.47; Ta 0.34 2.36 1.06; Ta 0.45 0.01 2.72; N -0.12 2.69 -1.05; Ta 2.31 1.69 -0.87; N -1.75 2.00 1.39; N 2.02 0.22 -2.32; Ta 2.98 0.04 1.19; N -2.76 -1.47 -1.15; N 0.70 -3.21 -1.14; Ta -2.33 -0.07 -2.60; Ta 0.41 -0.38 -3.46; Ta -1.06 -2.65 -2.18"}, "moving_most_across_the_top": "the guest", "at_the_end": {"neighbours": {"N": {"count": 3, "shortest_Å": 1.88, "mean_Å": 1.98}, "Ta": {"count": 8, "shortest_Å": 2.58, "mean_Å": 2.78}}, "charge_e": 1.57, "volume_Å³": 7.4, "moment_μB": 0.0}, "jump_Å": 3.31, "neighbours_left_behind": 7, "other_atoms_that_moved_over_1_Å": [], "band": [[0.0, 0.0], [0.1, 0.15], [0.1, 0.44], [0.6, 1.67], [1.4, 2.83], [2.0, 2.74], [2.5, 2.27], [3.0, 1.39], [3.2, 1.2], [3.3, 1.1]], "other_bands'_tops_eV": ["2.83", "3.04 (unfinished)", "8.32 (unfinished)"], "moved_with_spin": false, "rise_in_the_cell's_pressure_from_start_to_top_GPa": 0.92}, "notes_on_the_results": {"doubts": ["The guest was still finding lower places when its search ended, so fewer ways out of the last were tried."]}}, {"cell": 3, "doubts": ["Some of these results are doubtful; see the notes after them."], "solution_energy_eV": {"r²SCAN": -1.75, "PBEsol": -1.91, "RPBE": -1.51}, "barrier_eV": {"PBEsol": 3.61, "RPBE": 3.21}, "top_over_the_element_eV": {"PBEsol": 1.7, "RPBE": 1.7}, "end_over_start_eV": {"PBEsol": 3.35, "RPBE": 2.9}, "log10_of_the_hop's_rate_per_s": {"100 °C": {"r²SCAN": -36.2, "PBEsol": -35.9, "RPBE": -30.4, "spread": 5.8}, "400 °C": {"r²SCAN": -14.0, "PBEsol": -13.9, "RPBE": -10.9, "spread": 3.1}}, "host_settled_by_eV": {"r²SCAN": 1.76}, "in_r²SCAN": {"start's_distance_from_the_void_Å": 0.2, "at_the_start": {"neighbours": {"N": {"count": 2, "shortest_Å": 2.03, "mean_Å": 2.11}, "Ta": {"count": 10, "shortest_Å": 2.67, "mean_Å": 2.9}}, "charge_e": 1.08, "volume_Å³": 9.7, "moment_μB": 0.0}, "host_atoms_displaced_over_1_Å_at_the_start": {"N": 2}, "rise_in_the_cell's_pressure_on_insertion_GPa": 0.35, "estimated_change_at_a_relaxed_volume_eV": {"solution_energy": 0.0, "barrier": -0.15}, "at_the_top": {"neighbours": {"N": {"count": 1, "shortest_Å": 2.0, "mean_Å": 2.0}, "Ta": {"count": 6, "shortest_Å": 2.47, "mean_Å": 2.74}}, "charge_e": 1.19, "volume_Å³": 10.2, "moment_μB": 0.0}, "moving_most_across_the_top": "the guest", "at_the_end": {"neighbours": {"N": {"count": 1, "shortest_Å": 1.92, "mean_Å": 1.92}, "Ta": {"count": 8, "shortest_Å": 2.47, "mean_Å": 2.78}}, "charge_e": 1.1, "volume_Å³": 9.9, "moment_μB": 0.0}, "jump_Å": 2.52, "neighbours_left_behind": 8, "other_atoms_that_moved_over_1_Å": ["N 1.7"], "band": [[0.0, 0.0], [0.0, 0.4], [0.0, 0.99], [0.1, 1.18], [0.1, 1.07], [0.2, 1.16], [0.5, 1.79], [1.1, 3.12], [1.7, 3.8], [2.1, 3.59], [2.5, 3.41]], "other_bands'_tops_eV": ["4.54", "5.33", "4.69 (unfinished)", "5.58 (unfinished)", "5.76 (unfinished)", "5.81 (unfinished)", "6.02 (unfinished)"], "moved_with_spin": false, "rise_in_the_cell's_pressure_from_start_to_top_GPa": 2.39}, "notes_on_the_results": {"doubts": ["The host settled by 1.8 eV around this guest, so its cell is no longer quite the one that other guests met."]}}, {"cell": 3, "barrier_eV": {"PBEsol": 1.29, "RPBE": 1.11}, "end_over_start_eV": {"RPBE": 0.07}, "log10_of_the_hop's_rate_per_s": {"100 °C": {"r²SCAN": -5.8, "PBEsol": -4.6, "RPBE": -2.2, "spread": 3.6}, "400 °C": {"r²SCAN": 2.8, "PBEsol": 3.5, "RPBE": 4.8, "spread": 2.0}}, "host_settled_in_another_run_by_eV": {"r²SCAN": 1.21}, "in_r²SCAN": {"start's_distance_from_the_void_Å": 1.0, "at_the_start": {"neighbours": {"N": {"count": 4, "shortest_Å": 1.95, "mean_Å": 2.05}, "Ta": {"count": 9, "shortest_Å": 2.65, "mean_Å": 2.93}}, "charge_e": 2.02, "volume_Å³": 5.5, "moment_μB": 0.0}, "host_atoms_displaced_over_1_Å_at_the_start": {"N": 2, "Ta": 1}, "rise_in_the_cell's_pressure_on_insertion_GPa": 1.23, "estimated_change_at_a_relaxed_volume_eV": {"solution_energy": -0.03, "barrier": -0.07}, "at_the_top": {"neighbours": {"N": {"count": 2, "shortest_Å": 1.76, "mean_Å": 2.06}, "Ta": {"count": 6, "shortest_Å": 2.46, "mean_Å": 2.77}}, "charge_e": 1.76, "volume_Å³": 7.5, "moment_μB": 0.0, "atoms_near": "N 0.33 -1.72 -0.09; N -2.09 0.20 -1.08; Ta -2.00 1.11 0.90; Ta 1.86 1.67 -0.10; Ta 2.45 -0.93 0.49; Ta -1.72 -2.00 -0.81; N 1.15 1.73 -2.06; Ta -0.43 -2.46 1.76; N -0.05 -0.45 -3.10; N -0.83 1.60 2.61; Ta 1.98 -0.17 -2.51; Ta 1.25 -0.50 3.29; N 2.70 -1.92 -1.35"}, "moving_most_across_the_top": "the guest", "at_the_end": {"neighbours": {"N": {"count": 2, "shortest_Å": 1.9, "mean_Å": 2.12}, "Ta": {"count": 8, "shortest_Å": 2.48, "mean_Å": 2.8}}, "charge_e": null, "moment_μB": 0.0}, "jump_Å": 2.34, "neighbours_left_behind": 8, "other_atoms_that_moved_over_1_Å": [], "band": [[0.0, 0.0], [0.1, 0.21], [0.6, 0.95], [1.1, 1.38], [1.6, 0.99], [2.1, 0.38], [2.3, 0.2]], "other_bands'_tops_eV": ["1.38", "1.73 (unfinished)", "2.15 (unfinished)", "2.56 (unfinished)"], "moved_with_spin": false, "rise_in_the_cell's_pressure_from_start_to_top_GPa": 0.98}}], "run_times": ["a search for paths on the learned potential PET-MAD-S 1.6 (109 atoms): 5,991 s on 16 vCPUs (AMD EPYC).", "r²SCAN relaxations and elastic bands in our DFT code, for a guest in a void, 19 runs (109 atoms): 42 to 140 s each on one H200.", "searches for saddles and their ends with a learned potential, and not DFT, 11 runs (109 atoms): 36 to 105 s each on one shared H100.", "a search for paths on the learned potential PET-MAD-S 1.6, 3 runs (109 atoms): 1,515 to 2,681 s each on 4 vCPUs (AMD EPYC, Intel Xeon).", "searches for lower electronic states, and single points in r²SCAN, PBEsol and RPBE, in our DFT code, 9 runs (108 to 109 atoms): 47 to 146 s each on one H200.", "r²SCAN relaxations and elastic bands in our DFT code, for a guest in a void, 2 runs (109 atoms): 39 to 135 s each on one H100.", "searches for lower electronic states, and single points in r²SCAN, PBEsol and RPBE, in our DFT code, 2 runs (108 to 109 atoms): 56 to 145 s each on one H100.", "r²SCAN relaxation of an element's crystal in our DFT code (1 atoms): 6 s on 8 vCPUs (AMD EPYC).", "PBEsol relaxation of an element's crystal in our DFT code (1 atoms): 5 s on 8 vCPUs (AMD EPYC).", "RPBE relaxation of an element's crystal in our DFT code (1 atoms): 6 s on 8 vCPUs (AMD EPYC)."]}